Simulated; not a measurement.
{"formula": "Sr2SnO4", "space_group": "Cmce", "property": "elastic stiffness", "method": {"name": "r²SCAN, from the stresses under small strains with the atoms relaxed, at 0 K", "program": "dft", "known_error": "In our tests of r²SCAN on semiconductors and insulators without moments, the bulk modulus was typically 6% from the measured one (167 crystals), and the shear modulus 4%, mostly too high (57)."}, "notes": ["The values leave out spin–orbit coupling.", "The remaining notes are on the crystal's structure and ground state.", "The gap in r²SCAN is typically 20 to 30% too narrow, by our tests."], "caution": "Some of these results are doubtful; see the notes after them.", "values": {"bulk_modulus_GPa": null, "shear_modulus_GPa": null, "young_modulus_GPa": null, "poisson_ratio": null, "elastically_stable": null, "elastic_constants_GPa": null, "density_g_per_cm3": 5.71}, "structure": {"cell": {"a": 5.718, "b": 12.535, "c": 5.807}, "sites": [["Sr", "8f", 0, 0.1469, 0.4873], ["Sn", "4a", 0, 0, 0], ["O", "8e", 0.25, 0.4833, 0.25], ["O", "8f", 0, 0.1628, 0.0468]], "relaxed_in": "r²SCAN", "starting_structure": "a calculated one from the Materials Project"}, "ground_state": {"method": "r²SCAN", "program": "dft", "energy_above_hull_meV_per_atom": 0, "magnetic_order": "none"}, "notes_on_the_results": {"notes": ["Two cells with opposite strains lie on average 0.09 meV per atom lower than they would if their stress were linear in the strain, so the stresses give no reliable elastic constants. That happens where the structure is a shallow saddle at 0 K, so that a small strain of either sign tips its atoms off their places.", "A linear fit to the stresses all the same gives, in GPa, C₁₁ = 198, C₁₂ = 77.3, C₁₃ = 76.2, C₂₂ = 227, C₂₃ = 106, C₃₃ = 186, C₄₄ = 63.9, C₅₅ = 72.1, C₆₆ = 38.4 (atoms relaxed under strains of about 1%, x along a and y in the plane of a and b). Hill's mean of those gives a bulk modulus of 125 GPa and a shear modulus of 56.6 GPa. These numbers may be far off, and don't count as results."]}, "run_times": {"this_property": ["r²SCAN relaxation in a fixed cell for the elastic constants, 7 runs (14 atoms, 96 k-points): from 4 s (1 step) to 38 s (8 steps) on 16 vCPUs, summing to 2.3 min."]}}